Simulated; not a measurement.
{"material": "Pb(111) on ZrO₂(101) (tetragonal zirconia structure)", "family": "metal films on oxides and halides", "design": {"metal": "Pb(111)", "substrate": "t-ZrO2(101)"}, "interface": "Pb(111) on ZrO₂(101) (tetragonal zirconia structure)", "metal_structure": "fcc", "model": "A clean film on a clean face, at 0 K. It is strained to a common cell with at least six of its atoms to a layer, and never to a smaller one or a multiple of that, even where the two lattices match, so it usually meets the face at many different sites. The work of adhesion is the work to part them, or twice the metal's surface energy if that is less. The contact angle follows from it by the Young–Dupré equation.", "method": "r²SCAN+rVV10 with PAW at 450 eV, in the DFT code. The learned potential PET-MAD searched for the face's reconstruction and the film's placing, and DFT relaxed the lowest that it found, with the ceramic's lower half held and the film's outer layers rigid. There is no dipole correction. Each material's crystal and surface energy, and an insulator's band edges, were calculated once beforehand, and aren't among this design's timed runs.", "check_against_measurements": {"summary": "The work of adhesion was compared with published wetting, mostly read at second hand (Harding 1970, Ogino 1973, Li 1992, Gladkikh 2015, and others). Nearly all is of liquid drops, whose works were divided by 0.78, the median ratio of the liquids' measured tensions to the calculated surface energies. On 46 pairs, changes were 0.73 J/m² off, against 0.84 for predicting none, but changes of substrate alone were no better than predicting none, and Fe, Co and Ni on silica came out about 1 J/m² too low. So the least change is supported only for a change of metal. A single contact angle, fitted to all pairs, does better, at 0.60. Pairs that reacted in the laboratory were left out, though some are allowed here, such as Ti on MgO. The angle was not scored, and the height and the barrier are unchecked. Three pairs that were found later, on Y₂O₃ and BaTiO₃, were missed by 0.4 to 0.6 J/m², and leave those figures nearly as they are. Only 16 of the listed crystals were compared, so the rest are unchecked, as are films of Sb, Bi and compounds.", "properties": {"work of adhesion": {"bar": "missed, with an error in a change of 0.73 J/m² where at most 0.45 was allowed, and 73% of signs right where 80% were needed", "least_change_taken_as_resolved": "0.8 J/m²"}}, "failed": {"a work of adhesion's change between two substrates": "an error in a change of 0.68 J/m², against a bar of 0.45 and 0.60 for predicting no change"}}, "work_of_adhesion_J_per_m2": 0.43, "work_to_part_J_per_m2": 0.43, "work_to_part_before_sides_relax_J_per_m2": 0.45, "work_to_part_by_PET_MAD_J_per_m2": 0.23, "given_back_as_sides_relax_J_per_m2": {"film": 0.01, "ceramic": 0.01}, "contact_angle_degrees": 94, "metal_surface_energy_J_per_m2": 0.47, "ceramic_surface_energy_mean_of_both_faces_J_per_m2": 1.48, "first_layer_above_highest_ceramic_atom_angstrom": 2.83, "first_layer_to_nearest_ceramic_atom": {"Pb–O": {"least_angstrom": 2.7, "mean_angstrom": 3.29, "film_atoms": 13, "film_atoms_near_the_least": 2, "near_means_within_angstrom": 0.35}, "Pb–Zr": {"least_angstrom": 3.87, "mean_angstrom": 4.02, "film_atoms": 13, "film_atoms_near_the_least": 13, "near_means_within_angstrom": 0.35}}, "in_the_top_angstrom_of_a_cell_of_the_bare_face": "2 O and 2 Zr", "area_angstrom2": 136.3, "film_principal_strains": [0.001, -0.0144], "angle_as_laid_between_film_shortest_in_plane_bond_and_face_shortest_repeat_degrees": 16.3, "k_mesh": [3, 3, 1], "electron_barrier_with_HSE06_edges_eV": 1.3, "ceramic_HSE06_gap_on_its_mesh_eV": 5.71, "barrier_range_over_the_middle_atoms_eV": 0.26, "barrier_definition": "The bulk's HSE06 conduction edge, lined up on the electrostatic potential at the slab's middle atoms, less the slab's r²SCAN+rVV10 Fermi level. The range is the span of those atoms' line-ups. That span is between single sites of a thin, relaxed slab, and isn't the mean's error. In 173 test designs the innermost atoms alone moved the mean by at most about 0.25 eV.", "bulk_HSE06_and_r2SCAN_edges_seconds_on_16_CPUs": 43, "structure_relaxed_by_PET_MAD": {"cell_angstrom": [[-6.321, 10.78, 0.0], [-6.321, -10.78, 0.0], [0.0, 0.0, 30.382]], "elements": ["O", "O", "O", "O", "O", "O", "O", "O", "O", "O", "O", "O", "Zr", "Zr", "Zr", "Zr", "Zr", "Zr", "Zr", "Zr", "Zr", "Zr", "Zr", "Zr", "O", "O", "O", "O", "O", "O", "O", "O", "O", "O", "O", "O", "O", "O", "O", "O", "O", "O", "O", "O", "O", "O", "O", "O", "Zr", "Zr", "Zr", "Zr", "Zr", "Zr", "Zr", "Zr", "Zr", "Zr", "Zr", "Zr", "O", "O", "O", "O", "O", "O", "O", "O", "O", "O", "O", "O", "O", "O", "O", "O", "O", "O", "O", "O", "O", "O", "O", "O", "Zr", "Zr", "Zr", "Zr", "Zr", "Zr", "Zr", "Zr", "Zr", "Zr", "Zr", "Zr", "O", "O", "O", "O", "O", "O", "O", "O", "O", "O", "O", "O", "Pb", "Pb", "Pb", "Pb", "Pb", "Pb", "Pb", "Pb", "Pb", "Pb", "Pb", "Pb", "Pb", "Pb", "Pb", "Pb", "Pb", "Pb", "Pb", "Pb", "Pb", "Pb", "Pb", "Pb", "Pb", "Pb", "Pb", "Pb", "Pb", "Pb", "Pb", "Pb", "Pb", "Pb", "Pb", "Pb", "Pb", "Pb", "Pb", "Pb", "Pb", "Pb", "Pb", "Pb", "Pb", "Pb", "Pb", "Pb", "Pb", "Pb", "Pb", "Pb"], "positions_angstrom": [[-7.342, -5.202, 5.5], [-7.342, -1.609, 5.5], [-7.342, -8.796, 5.5], [-7.342, 1.985, 5.5], [-7.342, 5.578, 5.5], [-1.021, -1.609, 5.5], [-4.515, 3.638, 5.751], [-4.515, 7.231, 5.751], [-4.515, 0.044, 5.751], [-10.836, 0.044, 5.751], [-4.515, -7.143, 5.751], [-4.515, -3.549, 5.751], [-5.489, 5.466, 6.36], [-5.489, 9.06, 6.36], [-5.489, 1.873, 6.36], [-5.489, -8.908, 6.36], [-5.489, -5.314, 6.36], [-5.489, -1.721, 6.36], [-2.247, 3.52, 6.455], [-8.568, -3.668, 6.455], [-2.247, -0.074, 6.455], [-8.568, -0.074, 6.455], [-8.568, 3.52, 6.455], [-2.247, -3.668, 6.455], [-9.403, -5.397, 7.049], [-9.403, -1.803, 7.049], [-3.082, 1.79, 7.049], [-9.403, 1.79, 7.049], [-9.403, 5.384, 7.049], [-3.082, -1.803, 7.049], [-6.687, -7.078, 7.276], [-6.687, -3.484, 7.276], [-0.366, 0.109, 7.276], [-6.687, 0.109, 7.276], [-6.687, 3.703, 7.276], [-6.687, 7.296, 7.276], [-5.256, 5.488, 8.438], [-11.578, -1.7, 8.438], [-5.256, 1.894, 8.438], [-5.256, -8.886, 8.438], [-5.256, -5.293, 8.438], [-5.256, -1.7, 8.438], [-2.499, 3.594, 8.737], [-8.82, -3.594, 8.737], [-2.499, 0.0, 8.737], [-8.82, -0.0, 8.737], [-8.82, 3.594, 8.737], [-2.499, -3.594, 8.737], [-3.353, 5.39, 9.327], [-9.674, -1.797, 9.327], [-3.353, 1.797, 9.327], [-9.674, 1.797, 9.327], [-3.353, -5.39, 9.327], [-3.353, -1.797, 9.327], [-6.514, -7.187, 9.327], [-6.514, -3.594, 9.327], [-0.192, -0.0, 9.327], [-6.514, -0.0, 9.327], [-6.514, 3.594, 9.327], [-6.514, 7.187, 9.327], [-7.397, -5.393, 9.985], [-7.381, -1.8, 9.989], [-7.391, -8.982, 9.999], [-7.381, 1.8, 9.996], [-7.388, 5.399, 9.992], [-7.386, 8.991, 9.995], [-4.637, 3.709, 10.239], [-4.618, 7.312, 10.236], [-4.643, 0.102, 10.247], [-10.957, 0.121, 10.228], [-4.633, -7.076, 10.229], [-4.615, -3.496, 10.232], [-9.522, -5.272, 11.403], [-9.5, -1.623, 11.413], [-3.21, 1.914, 11.396], [-9.521, 1.932, 11.405], [-3.195, -5.306, 11.411], [-3.193, -1.684, 11.407], [-6.743, -7.185, 11.675], [-6.745, -3.616, 11.65], [-0.431, 0.005, 11.696], [-6.815, -0.002, 11.71], [-6.788, 3.606, 11.691], [-6.75, 7.193, 11.661], [-7.642, -5.453, 12.209], [-7.613, -1.898, 12.214], [-1.337, 1.755, 12.226], [-7.643, 1.763, 12.234], [-7.629, 5.383, 12.216], [-1.311, -1.842, 12.22], [-4.418, 3.654, 12.302], [-4.404, 7.248, 12.3], [-4.422, 0.057, 12.31], [-10.782, 0.061, 12.29], [-4.451, -7.131, 12.295], [-4.405, -3.545, 12.296], [-5.339, 5.441, 12.959], [-5.342, 9.019, 12.953], [-5.35, 1.84, 12.955], [-5.361, -8.933, 12.968], [-5.344, -5.346, 12.965], [-5.349, -1.774, 12.94], [-2.53, 3.737, 13.176], [-8.843, -3.423, 13.171], [-2.552, 0.177, 13.194], [-8.943, 0.261, 13.297], [-8.878, 3.758, 13.264], [-2.514, -3.456, 13.184], [-13.928, -3.819, 16.058], [-16.284, -1.305, 16.111], [-17.292, -4.682, 16.191], [-18.213, -8.053, 16.14], [-12.88, -0.539, 16.107], [-18.703, 1.233, 16.123], [-19.69, -2.141, 16.224], [-20.664, -5.496, 16.251], [-15.299, 2.01, 16.103], [-14.912, -7.109, 15.766], [-21.967, 0.327, 15.793], [-16.759, 7.814, 16.241], [-17.787, 4.535, 16.183], [-12.414, -2.472, 18.926], [-14.815, 0.027, 18.869], [-15.79, -3.317, 18.901], [-16.753, -6.652, 18.938], [-17.709, -9.951, 18.896], [-17.266, 2.52, 18.948], [-18.227, -0.794, 18.921], [-19.196, -4.134, 19.004], [-13.829, 3.318, 18.959], [-19.709, 4.984, 18.927], [-20.652, 1.685, 18.924], [-21.621, -1.618, 18.982], [-16.294, 5.826, 19.005], [-10.88, -1.13, 22.021], [-13.311, 1.358, 22.021], [-14.283, -1.959, 22.021], [-15.256, -5.276, 22.021], [-16.228, -8.593, 22.021], [-15.742, 3.846, 22.021], [-16.714, 0.529, 22.021], [-17.687, -2.788, 22.021], [-18.659, -6.105, 22.021], [-18.173, 6.334, 22.021], [-19.146, 3.017, 22.021], [-20.118, -0.3, 22.021], [-21.09, -3.617, 22.021], [-13.797, -3.894, 24.882], [-16.228, -1.406, 24.882], [-17.201, -4.723, 24.882], [-18.173, -8.04, 24.882], [-12.824, -0.577, 24.882], [-18.659, 1.082, 24.882], [-19.632, -2.235, 24.882], [-20.604, -5.552, 24.882], [-15.256, 1.911, 24.882], [-14.77, -7.211, 24.882], [-22.063, 0.253, 24.882], [-16.714, 7.716, 24.882], [-17.687, 4.399, 24.882]]}, "structure_relaxed_by_DFT": {"cell_angstrom": [[-6.321, 10.78, 0.0], [-6.321, -10.78, 0.0], [0.0, 0.0, 30.382]], "elements": ["O", "O", "O", "O", "O", "O", "O", "O", "O", "O", "O", "O", "Zr", "Zr", "Zr", "Zr", "Zr", "Zr", "Zr", "Zr", "Zr", "Zr", "Zr", "Zr", "O", "O", "O", "O", "O", "O", "O", "O", "O", "O", "O", "O", "O", "O", "O", "O", "O", "O", "O", "O", "O", "O", "O", "O", "Zr", "Zr", "Zr", "Zr", "Zr", "Zr", "Zr", "Zr", "Zr", "Zr", "Zr", "Zr", "O", "O", "O", "O", "O", "O", "O", "O", "O", "O", "O", "O", "O", "O", "O", "O", "O", "O", "O", "O", "O", "O", "O", "O", "Zr", "Zr", "Zr", "Zr", "Zr", "Zr", "Zr", "Zr", "Zr", "Zr", "Zr", "Zr", "O", "O", "O", "O", "O", "O", "O", "O", "O", "O", "O", "O", "Pb", "Pb", "Pb", "Pb", "Pb", "Pb", "Pb", "Pb", "Pb", "Pb", "Pb", "Pb", "Pb", "Pb", "Pb", "Pb", "Pb", "Pb", "Pb", "Pb", "Pb", "Pb", "Pb", "Pb", "Pb", "Pb", "Pb", "Pb", "Pb", "Pb", "Pb", "Pb", "Pb", "Pb", "Pb", "Pb", "Pb", "Pb", "Pb", "Pb", "Pb", "Pb", "Pb", "Pb", "Pb", "Pb", "Pb", "Pb", "Pb", "Pb", "Pb", "Pb"], "positions_angstrom": [[-7.342, -5.202, 5.5], [-7.342, -1.609, 5.5], [-7.342, -8.796, 5.5], [-7.342, 1.985, 5.5], [-7.342, 5.578, 5.5], [-1.021, -1.609, 5.5], [-4.515, 3.638, 5.751], [-4.515, 7.231, 5.751], [-4.515, 0.044, 5.751], [-10.836, 0.044, 5.751], [-4.515, -7.143, 5.751], [-4.515, -3.549, 5.751], [-5.489, 5.466, 6.36], [-5.489, 9.06, 6.36], [-5.489, 1.873, 6.36], [-5.489, -8.908, 6.36], [-5.489, -5.314, 6.36], [-5.489, -1.721, 6.36], [-2.247, 3.52, 6.455], [-8.568, -3.668, 6.455], [-2.247, -0.074, 6.455], [-8.568, -0.074, 6.455], [-8.568, 3.52, 6.455], [-2.247, -3.668, 6.455], [-9.403, -5.397, 7.049], [-9.403, -1.803, 7.049], [-3.082, 1.79, 7.049], [-9.403, 1.79, 7.049], [-9.403, 5.384, 7.049], [-3.082, -1.803, 7.049], [-6.687, -7.078, 7.276], [-6.687, -3.484, 7.276], [-0.366, 0.109, 7.276], [-6.687, 0.109, 7.276], [-6.687, 3.703, 7.276], [-6.687, 7.296, 7.276], [-5.256, 5.488, 8.438], [-11.578, -1.7, 8.438], [-5.256, 1.894, 8.438], [-5.256, -8.886, 8.438], [-5.256, -5.293, 8.438], [-5.256, -1.7, 8.438], [-2.499, 3.594, 8.737], [-8.82, -3.594, 8.737], [-2.499, 0.0, 8.737], [-8.82, 0.0, 8.737], [-8.82, 3.594, 8.737], [-2.499, -3.594, 8.737], [-3.353, 5.39, 9.327], [-9.674, -1.797, 9.327], [-3.353, 1.797, 9.327], [-9.674, 1.797, 9.327], [-3.353, -5.39, 9.327], [-3.353, -1.797, 9.327], [-6.514, -7.187, 9.327], [-6.514, -3.594, 9.327], [-0.192, 0.0, 9.327], [-6.514, 0.0, 9.327], [-6.514, 3.594, 9.327], [-6.514, 7.187, 9.327], [-7.403, -5.385, 9.935], [-7.392, -1.797, 9.936], [-7.401, -8.976, 9.943], [-7.395, 1.804, 9.936], [-7.396, 5.402, 9.936], [-7.397, 8.994, 9.939], [-4.623, 3.675, 10.211], [-4.61, 7.277, 10.212], [-4.628, 0.077, 10.216], [-10.943, 0.09, 10.204], [-4.624, -7.099, 10.205], [-4.611, -3.519, 10.208], [-9.516, -5.316, 11.382], [-9.5, -1.673, 11.389], [-3.2, 1.875, 11.376], [-9.517, 1.9, 11.375], [-3.188, -5.328, 11.384], [-3.19, -1.717, 11.379], [-6.777, -7.178, 11.619], [-6.775, -3.604, 11.61], [-0.458, 0.01, 11.626], [-6.829, -0.001, 11.636], [-6.807, 3.604, 11.626], [-6.782, 7.198, 11.613], [-7.642, -5.438, 12.219], [-7.617, -1.875, 12.222], [-1.323, 1.766, 12.217], [-7.645, 1.761, 12.228], [-7.627, 5.375, 12.218], [-1.312, -1.825, 12.22], [-4.407, 3.643, 12.29], [-4.404, 7.244, 12.29], [-4.405, 0.051, 12.293], [-10.747, 0.059, 12.284], [-4.416, -7.132, 12.286], [-4.396, -3.547, 12.287], [-5.357, 5.431, 12.879], [-5.357, 9.018, 12.878], [-5.36, 1.831, 12.877], [-5.366, -8.938, 12.888], [-5.35, -5.352, 12.894], [-5.358, -1.77, 12.869], [-2.534, 3.696, 13.133], [-8.852, -3.468, 13.124], [-2.542, 0.122, 13.135], [-8.917, 0.21, 13.21], [-8.872, 3.717, 13.193], [-2.528, -3.479, 13.136], [-13.878, -3.853, 16.002], [-16.272, -1.339, 16.054], [-17.269, -4.692, 16.084], [-18.22, -8.034, 16.051], [-12.867, -0.55, 16.034], [-18.692, 1.172, 16.031], [-19.661, -2.169, 16.068], [-20.653, -5.488, 16.096], [-15.282, 1.985, 16.056], [-14.854, -7.147, 15.867], [-22.032, 0.313, 15.927], [-16.746, 7.787, 16.114], [-17.776, 4.484, 16.085], [-12.381, -2.472, 18.813], [-14.801, 0.003, 18.796], [-15.766, -3.323, 18.82], [-16.721, -6.638, 18.862], [-17.704, -9.935, 18.828], [-17.232, 2.5, 18.847], [-18.212, -0.818, 18.807], [-19.172, -4.142, 18.848], [-13.82, 3.326, 18.835], [-19.663, 4.977, 18.833], [-20.634, 1.67, 18.849], [-21.605, -1.636, 18.861], [-16.255, 5.822, 18.886], [-10.892, -1.111, 21.817], [-13.323, 1.376, 21.817], [-14.296, -1.941, 21.817], [-15.268, -5.258, 21.817], [-16.241, -8.575, 21.817], [-15.754, 3.864, 21.817], [-16.727, 0.547, 21.817], [-17.7, -2.77, 21.817], [-18.672, -6.087, 21.817], [-18.186, 6.352, 21.817], [-19.158, 3.035, 21.817], [-20.131, -0.282, 21.817], [-21.103, -3.599, 21.817], [-13.81, -3.876, 24.677], [-16.241, -1.388, 24.677], [-17.213, -4.705, 24.677], [-18.186, -8.022, 24.677], [-12.837, -0.558, 24.677], [-18.672, 1.1, 24.677], [-19.644, -2.217, 24.677], [-20.617, -5.534, 24.677], [-15.268, 1.929, 24.677], [-14.782, -7.193, 24.677], [-22.076, 0.271, 24.677], [-16.727, 7.734, 24.677], [-17.7, 4.417, 24.677]]}, "run_times": ["search of a film's placings with PET-MAD (160 atoms): 90 s on 16 vCPUs (AMD EPYC).", "r²SCAN+rVV10 relaxation of a slab, 5 runs (52 to 160 atoms): 100 to 1,227 s each on 16 vCPUs (AMD EPYC, Intel Xeon).", "r²SCAN+rVV10 levels of a slab (160 atoms): 247 s on 16 vCPUs (Intel Xeon)."]}